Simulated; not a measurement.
{"formula": "NaBiCr2O8", "space_group": "I-4m2", "property": "band gap", "method": {"name": "HSE06, without phonons or spin–orbit coupling, but for the values that name the coupling", "program": "dft", "known_error": "We have no test on chromates, and in our tests on 35 oxides of other early transition metals with wide gaps, HSE06 lay 1.0 eV above the measured edge of absorption on average."}, "notes": ["The chromate ion also absorbs light below this gap, by an excitation within the ion, so the gap is no edge of absorption.", "HSE06's band edges were sought on its k-mesh, at points where the ground state's bands lie at or near their edges, and where its own levels pointed to a narrower gap. So a place that symmetry doesn't fix is usually taken from those bands, and is only rough.", "The change that spin–orbit coupling makes to the gap is from HSE06 made self-consistent with it.", "Coordinates of k are in the reciprocal axes of the conventional cell."], "values": {"band_gap_eV": 3.58, "gap_type": "indirect", "valence_top_at": "zone-boundary point k = (0.5, 0.5, 0.5)", "conduction_bottom_at": "near k = (0, 0, 0.54)", "least_direct_gap_eV": 3.72, "least_direct_gap_at": "near k = (0.02, 0, 0.48)", "band_gap_with_spin_orbit_eV": 3.39, "least_direct_gap_with_spin_orbit_eV": 3.58}, "structure": {"cell": {"a": 7.255, "c": 6.282}, "sites": [["Na", "2a", 0, 0, 0], ["Bi", "2c", 0, 0.5, 0.25], ["Cr", "2b", 0, 0, 0.5], ["Cr", "2d", 0, 0.5, 0.75], ["O", "8i", 0.1821, 0, 0.6547], ["O", "8i", 0.3226, 0, 0.0868]], "relaxed_in": "r²SCAN", "starting_structure": "a calculated one, made by putting other elements into a structure from the Materials Project or the Crystallography Open Database and relaxing it with the learned potential PET-OMat"}, "ground_state": {"method": "r²SCAN", "program": "dft", "energy_above_hull_meV_per_atom": 0, "band_gap_eV": 2.56, "band_gap_with_spin_orbit_eV": 2.45, "magnetic_order": "none"}, "run_times": {"this_property": ["HSE06 single point with band energies, 2 runs (12 atoms): 15 s (3×3×3 k-mesh, bands at 4 k-points) and 31 s (4×4×4 k-mesh, bands at 3 k-points) on 16 vCPUs (Intel Xeon).", "HSE06+SOC single point with band energies (12 atoms, 3×3×3 k-mesh, bands at 4 k-points): 74 s on 16 vCPUs (AMD EPYC).", "Together these used 32 vCPU-minutes."]}}